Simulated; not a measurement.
{"formula": "CeC2", "space_group": "I4/mmm", "property": "electric field gradients and quadrupole couplings", "method": {"name": "r²SCAN", "program": "dft", "known_error": "In our tests on 74 crystals, none a known magnet or with a U, 83 quadrupole couplings lay typically 10% from the measured ones, but small ones can be far off, and in four salts with nearly degenerate d orbitals Fe's Mössbauer splittings were mostly 1.6 to 3 times too large."}, "notes": ["The gradients are for atoms at rest. Vzz is the tensor's principal value of largest size.", "Spin–orbit coupling is left out, which can move the gradients at and beside Ce. In our tests it moved some heavy elements' by next to nothing, and Bi's in Bi₂Se₃ by over half.", "The gradients are those of the magnetic state, whose order, uneven filling of the orbitals or slight distortion can give a site a gradient or an asymmetry that the structure's symmetry forbids. Where it makes a site's atoms differ, the largest is given.", "The remaining notes are on the crystal's structure and ground state.", "r²SCAN leaves the 4f electron of trivalent Ce at the Fermi level, which can make an insulator a metal. A partly filled 4f shell has several states in r²SCAN, and a calculation can end in one that is up to 0.1 eV per atom above the lowest.", "r²SCAN can give a metal moments that are too large, or that the real one lacks, and can choose the wrong order."], "structure": {"cell": {"a": 3.812, "c": 6.394}, "sites": [["Ce", "2a", 0, 0, 0], ["C", "4e", 0, 0, 0.3984]], "relaxed_in": "r²SCAN", "starting_structure": "a measured one from the Crystallography Open Database"}, "values": {"sites": {"Ce": {"Vzz_1e21_V_per_m2": null}, "C": {"Vzz_1e21_V_per_m2": -5.65, "asymmetry": 0.0, "Vzz_axis": "along c (towards a neighbouring C)"}}}, "ground_state": {"method": "r²SCAN", "program": "dft", "energy_above_hull_meV_per_atom": 0, "magnetic_order": "antiferromagnetic"}, "notes_on_the_results": {"notes": ["In 10²¹ V/m², Vzz comes out as −20.6 (asymmetry 0.00) at Ce. That isn't given as a value, since the f shell may be partly filled, and this calculation can't be relied on for which of its orbitals are filled.", "By Löwdin's projections, C's p orbital along the axis of Vzz holds 1.22 electrons, and the two across it 0.94 each on average. These counts move charge from anions to cations, so they compare only between sites with like neighbours, and to about 0.03 electron. In our tests such counts followed large changes of a gradient, but not always those of about 10%."]}, "run_times": {"this_property": ["r²SCAN single point with electric field gradients, 2 runs (6 atoms, spin-polarised): 23 s (1,960 k-points) and 25 s (4,050 k-points) on 16 vCPUs (AMD EPYC).", "r²SCAN single point (6 atoms, 2,304 k-points, spin-polarised): 18 s on 16 vCPUs (AMD EPYC).", "Together these used 18 vCPU-minutes."]}}